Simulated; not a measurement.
{"formula": "La3LuSe6", "space_group": "Pnnm", "property": "relaxed structure and ground state", "method": {"name": "PBEsol", "program": "dft", "in_general": "The crystal is relaxed with density functional theory in a plane-wave PAW code, using PBEsol, a GGA functional, with spin. DFT starts from a learned potential's guess (PET-MAD or PET-OMat) where that lies near the starting structure, and from the starting structure too where the guess goes far. A few collinear magnetic orders are tried wherever a moment survives, and the relaxation keeps the starting symmetry unless such an order lowers it. All this is at 0 K, for perfectly ordered crystals, without zero-point energy, spin–orbit coupling, a Hubbard U or long-range dispersion forces."}, "values": {"volume_Å3_per_atom": 26.21, "density_g_per_cm3": 6.75, "formation_energy_eV_per_atom": -1.997, "band_gap_eV": 0.21, "least_direct_gap_eV": 0.21, "magnetic_order": "none"}, "structure": {"cell": {"a": 14.527, "b": 17.464, "c": 4.132}, "sites": [["La", "4g", 0.2487, 0.0998, 0], ["La", "4g", 0.3208, 0.8486, 0], ["La", "4g", 0.4498, 0.2825, 0], ["Lu", "2a", 0, 0, 0], ["Lu", "2c", 0, 0.5, 0], ["Se", "4g", 0.103, 0.2445, 0], ["Se", "4g", 0.1269, 0.8906, 0], ["Se", "4g", 0.1862, 0.7102, 0], ["Se", "4g", 0.1879, 0.4767, 0], ["Se", "4g", 0.4087, 0.5779, 0], ["Se", "4g", 0.4751, 0.1055, 0]], "relaxed_in": "PBEsol", "starting_structure": "a measured one from the Crystallography Open Database", "before_relaxation": {"space_group": "Pnnm", "cell": {"a": 14.62, "b": 17.574, "c": 4.154}, "sites": [["La", "4g", 0.2483, 0.0998, 0], ["La", "4g", 0.3191, 0.8488, 0], ["La", "4g", 0.4509, 0.2814, 0], ["Lu", "2a", 0, 0, 0], ["Lu", "2c", 0, 0.5, 0], ["Se", "4g", 0.105, 0.2457, 0], ["Se", "4g", 0.1255, 0.8902, 0], ["Se", "4g", 0.1866, 0.7102, 0], ["Se", "4g", 0.1875, 0.4764, 0], ["Se", "4g", 0.4091, 0.5785, 0], ["Se", "4g", 0.4767, 0.1051, 0]]}}, "measured": ["Measured at 193 K: a = 14.620 Å, b = 17.574 Å and c = 4.154 Å (Jin et al., Inorganic Chemistry, 2007; COD 4338937). The relaxed volume is 1.8% smaller. In the measured cell, the relaxed fractional coordinates put every atom within 0.04 Å of its measured place."], "notes_on_the_results": {"notes": ["Relaxed La₃LuSe₆: space group Pnnm, 40 atoms in the primitive cell, 26.21 Å³ per atom, 6.75 g/cm³", "Neighbours: La1 has 8 Se at 2.98 to 3.30 Å [1 more Se at 4.06 Å]. La2 has 7 Se at 2.91 to 3.11 Å. La3 has 8 Se at 3.01 to 3.19 Å. Lu1 and Lu2 have 6 Se at 2.65 to 2.81 Å [LuSe₆ octahedron, angles 85 to 95°]. Se1 and Se3 have 5 La at 2.97 to 3.30 Å. Se2 has 1 Lu at 2.65 Å and 3 La (1 at 2.91 and 2 at 3.01 Å). Se4 has 1 Lu at 2.76 Å and 4 La (2 at 3.05 and 2 at 3.12 Å). Se5 and Se6 have 2 Lu at 2.79 to 2.81 Å and 3 La at 3.07 to 3.29 Å.", "Formation energy: −1.997 eV per atom, from double hcp La (space group P6_3/mmc), hcp Lu (space group P6_3/mmc) and trigonal Se (space group P3_121).", "Magnetism: no moments survive from a start with parallel spins.", "Band gap (PBEsol): 0.21 eV, direct, at Γ."]}, "run_times": {"this_calculation": ["The learned potential PET-MAD, first guess at the structure, which DFT may not use (40 atoms): 10 s on 4 vCPUs (AMD EPYC).", "PBEsol single point, 3 runs (40 atoms): from 28 s (12 k-points, light settings) to 57 s (12 k-points, spin-polarised, light settings) on 4 vCPUs (AMD EPYC), summing to 2.3 min.", "PBEsol single point, 2 runs (40 atoms): 23 s (48 k-points) and 23 s (60 k-points) on 16 vCPUs (AMD EPYC).", "PBEsol relaxation (40 atoms, 16 k-points, 6 steps): 31 s on 16 vCPUs (AMD EPYC).", "PBEsol single point with band energies, 2 runs (40 atoms, 24 k-points): 17 s (bands at 5 k-points) and 60 s (bands at 68 k-points) on 16 vCPUs (AMD EPYC).", "Together these used 51 vCPU-minutes."]}}